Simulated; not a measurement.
{"formula": "IrAsS", "space_group": "Pmn2_1", "property": "orbital make-up of the electronic states", "method": {"name": "r²SCAN, with Löwdin's projections of the states", "program": "our DFT code", "known_error": "In our tests on 61 crystals, our DFT code and VASP agreed within 0.05 eV on a centre and 1 point on a share nine times in ten, but another choice of orbitals often changes a share by 10 to 60% of itself, and typically moves a centre by 0.1 eV, or by 0.3 for an early metal's d and 0.7 for a metal's p."}, "notes": ["Our DFT code projects the states on free atoms' orbitals, made orthogonal by Löwdin's method, and our own script averages over energy, so counts and shares are approximate.", "A shell's centre is the mean energy of the middle 80% of its filled states, over all its element's atoms, and its marks are the means around their 10% and 90% points. Its count includes its share of the bonds, so a formally empty shell has one too.", "Energies are from the valence-band top, and states are counted down to −12 eV, or −17 for As 4s, As 4p and S 3p. A shell may have gaps between its marks, so its centre is a mean and needn't be a level. Weight in a distant band can pull a mark far out, and the centre too.", "The shares of the highest filled and the lowest empty state are means over any states that are degenerate with them. Those within 0.3 eV can differ, since a flatter band nearby can outweigh that state.", "The rest of the states lies in shells that aren't named, such as most elements' outer s, or in no orbital, as between the atoms. Most metals' empty p shells aren't projected on, so their neighbours' counts and shares take in part of that weight.", "These states are calculated without spin–orbit coupling, which would split Ir 5d.", "The remaining notes are on the crystal's structure and ground state.", "The gap in r²SCAN is typically 20 to 30% too narrow, by our tests."], "values": {"filled_shells": {"Ir 5d": {"electrons_per_atom": 7.9, "centre_eV": -3.1, "lower_mark_eV": -6.2, "upper_mark_eV": -1.3}, "As 4s": {"electrons_per_atom": 1.6, "centre_eV": -11.4, "lower_mark_eV": -14.3, "upper_mark_eV": -6.7}, "As 4p": {"electrons_per_atom": 3.2, "centre_eV": -4.14, "lower_mark_eV": -8.2, "upper_mark_eV": -1.3}, "S 3p": {"electrons_per_atom": 4.4, "centre_eV": -4.75, "lower_mark_eV": -7.6, "upper_mark_eV": -1.4}}, "shares_within_0.3_eV_of_the_valence_band_top_percent": {"S 3p": 42, "Ir 5d": 28, "As 4p": 25, "the rest": 5}, "shares_within_0.3_eV_of_the_conduction_band_bottom_percent": {"Ir 5d": 58, "As 4s": 12, "As 4p": 10, "S 3p": 8, "the rest": 12}, "shares_of_the_highest_filled_state_percent": {"S 3p": 46, "As 4p": 26, "Ir 5d": 24, "the rest": 4}, "shares_of_the_lowest_empty_state_percent": {"Ir 5d": 67, "As 4s": 15, "As 4p": 3, "S 3p": 2, "the rest": 13}}, "structure": {"cell": {"a": 3.707, "b": 4.712, "c": 5.813}, "sites": [["Ir", "2a", 0, 0.246, 0], ["As", "2a", 0, 0.4565, 0.3793], ["S", "2a", 0, 0.0562, 0.6189]], "relaxed_in": "r²SCAN", "starting_structure": "a calculated one from the Open Quantum Materials Database"}, "ground_state": {"method": "r²SCAN", "program": "our DFT code", "energy_above_hull_meV_per_atom": 39, "magnetic_order": "none"}, "notes_on_the_results": {"notes": ["The remaining notes are on the crystal's structure and ground state.", "The crystal lies 39 meV per atom above another structure of this formula, one built by analogy with a form of IrSbS, in space group Pca2_1."]}, "run_times": {"this_property": ["Our DFT code, r²SCAN single point with density of states (6 atoms, 210 k-points, 1,800-point k-mesh for the density of states): 16 s on 16 vCPUs (AMD EPYC)."]}}